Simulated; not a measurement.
{"formula": "Ba3Zn3(TeO6)(PO4)2", "space_group": "P321", "property": "surface energy and band edges", "of": {"face": "(1 2 -3 1)", "terminations": ["O (out of ZnO2P), with O at 0.29 Å, Ba (out of BaO3) at 0.81 Å, OP at 1.01 Å, half a plane of O at 1.15 Å and Ba at 1.28 Å beneath it as cut", "half a plane of O, with 3 O (out of BaO3) at 0.40 Å, ZnTe at 0.64 Å, O at 0.92 Å, ZnOP (out of ZnO2P) at 1.11 Å and ZnO2 at 1.22 Å beneath it as cut"]}, "method": {"name": "r²SCAN on a slab", "program": "dft"}, "notes": ["The cut isn't flat, but goes round some atoms.", "The cut breaks 10.4 Ba–O (2.65 to 2.99 Å), 4.5 Zn–O (1.89 to 2.04 Å) and 0.7 Te–O (1.93 Å) bonds per nm², for the two new faces together.", "The slab's two sides differ, so its energy and stress are their means, and any pair of numbers is in the order of the terminations.", "The slab is bare and stoichiometric. A learned potential (PET-OMat) chose its cut.", "The values leave out spin–orbit coupling.", "The remaining notes are on the crystal's structure and ground state.", "The gap in r²SCAN is typically 20 to 30% too narrow, by our tests."], "caution": "Some of these results are doubtful; see the notes after them.", "values": {"mean_surface_energy_J_per_m2": null, "ionisation_energy_eV": null, "electron_affinity_eV": null}, "structure": {"cell": {"a": 8.486, "c": 5.294}, "sites": [["Ba", "3e", 0.438, 0, 0], ["Zn", "3f", 0.7657, 0, 0.5], ["P", "2d", "1/3", "2/3", 0.535], ["Te", "1a", 0, 0, 0], ["O", "2d", "1/3", "2/3", 0.2463], ["O", "6g", 0.0982, 0.2164, 0.207], ["O", "6g", 0.1879, 0.7069, 0.645]], "relaxed_in": "r²SCAN", "starting_structure": "a measured one from the Crystallography Open Database", "slab": {"atoms": 184, "thickness_A": 19.7, "surface_cell": {"a": 10.0, "b": 13.57, "gamma": 98.5}}}, "ground_state": {"method": "r²SCAN", "program": "dft", "energy_above_hull_meV_per_atom": 0, "magnetic_order": "none"}, "notes_on_the_results": {"notes": ["As cut, the slab has an electric field inside, from a polar cut or from charge that passes between its sides, and it wasn't relaxed. Another termination of this face needn't have one. Such a field tilts a slab's levels, and makes its energy depend on its thickness. So its figures are unreliable, and none is given as a value."], "on_the_method": {"known_error": "None applies, since it gives no value."}}, "run_times": {"this_property": ["The learned potential PET-OMat, first guess at the structure, which DFT may not use (23 atoms): 15 s on 4 vCPUs (AMD EPYC).", "The learned potential PET-OMat, screening and relaxations of candidate slabs, 6 runs: from 10 s (at most 128 atoms) to 8.2 min (at most 128 atoms, 13 faces) on 16 vCPUs, summing to 22 min.", "r²SCAN relaxation in a fixed cell, 2 runs (8 k-points, cell with vacuum): 34 s (46 atoms, 6 steps) and 47 s (69 atoms, 5 steps) on 16 vCPUs (AMD EPYC).", "r²SCAN single point, 12 runs: from 23 s (46 atoms, 12 k-points, cell with vacuum) to 24 min (207 atoms, 22 k-points, cell with vacuum) on 16 vCPUs (AMD EPYC), summing to 64 min.", "r²SCAN single point, 6 runs: from 27 s (23 atoms, 36 k-points) to 44 s (46 atoms, 6 k-points, cell with vacuum) on 4 vCPUs (AMD EPYC), summing to 3.4 min.", "r²SCAN single point with band energies (69 atoms, 12 k-points, bands at 22 k-points, cell with vacuum): 79 s on 16 vCPUs (AMD EPYC).", "r²SCAN single point with band energies, 2 runs (23 atoms, bands at 1 k-point): 14 s (18 k-points) and 16 s (36 k-points) on 4 vCPUs (AMD EPYC).", "HSE06 single point with band energies (23 atoms, 18 k-points, bands at 1 k-point): 20 s on 16 vCPUs (AMD EPYC).", "HSE06 single point (46 atoms, 6 k-points, cell with vacuum): 72 s on 16 vCPUs (AMD EPYC).", "Together these used 24 vCPU-hours.", "These runs were for 5 cuts of its faces together."]}}